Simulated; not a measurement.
{"formula": "Mo2MnSnN", "space_group": "P4/mmm", "property": "magnetic ground state among collinear orders", "method": {"name": "r²SCAN", "program": "dft", "known_error": "On metals of V to Ni other than oxides and halides in our tests, it told rightly whether a magnet has a net moment or is an antiferromagnet in 82 of 96, made strong magnets' net moments 14% too large on average, and gave moments to 13 of 22 that have no magnetic order. Its competing phases and elements may have used any of our builds. Put on one zero, their energies agreed within 0.13 meV per atom in nine of ten, but about one magnetic run in fifty ended in another state."}, "notes": ["The moments are spins alone, and a site's is that within a sphere whose radius is about 0.4 of its atom's shortest bond.", "The values with spin–orbit coupling rest on a further run, with no atom moved and the spins started along c. All the others leave it out.", "The polarisation is averaged over about 0.1 eV.", "Moments that are too large can reverse the polarisation's sign, as they do in iron.", "In our tests r²SCAN made most magnetic metals' net moments too large, a few by over half. A weak moment can be several times too large, and even a large one may not be real."], "caution": "Some of these results are doubtful; see the notes after them.", "structure": {"cell": {"a": 4.208, "c": 3.961}, "sites": [["Mo", "2e", 0, 0.5, 0.5], ["Mn", "1a", 0, 0, 0], ["Sn", "1c", 0.5, 0.5, 0], ["N", "1b", 0, 0, 0.5]], "relaxed_in": "r²SCAN", "starting_structure": "a calculated one from the Alexandria database"}, "values": {"magnetic_order": "ferromagnetic", "kind_of_order_is_decided_in_this_method": true, "net_moment_μB_per_formula_unit": 1.87, "magnetisation_T": 0.31, "site_moments_μB": {"Mo": -0.37, "Mn": 2.87, "Sn": -0.05, "N": -0.06}, "spin_polarisation_at_fermi_level_percent": 10, "with_spin_orbit": {"sizes_of_spin_moments_μB": {"Mo": 0.37, "Mn": 2.85}, "net_spin_moment_μB_per_formula_unit": 1.85}, "without_it_on_the_same_k_points": {"sizes_of_spin_moments_μB": {"Mo": 0.37, "Mn": 2.85}, "net_spin_moment_μB_per_formula_unit": 1.85}, "list_of_orders": [{"order": "parallel spins", "energy_meV_per_magnetic_atom": 0}, {"order": "spins opposed in all of the Mn–Mn pairs at 3.96 Å and all at 4.21 Å", "energy_meV_per_magnetic_atom": 15.0}, {"order": "spins opposed in none of the Mn–Mn pairs at 3.96 Å and 1/4 at 4.21 Å", "energy_meV_per_magnetic_atom": 33}, {"order": "spins opposed in none of the Mn–Mn pairs at 3.96 Å and half at 4.21 Å", "energy_meV_per_magnetic_atom": 47}]}, "ground_state": {"method": "r²SCAN", "program": "dft", "energy_above_hull_meV_per_atom": 128}, "notes_on_the_results": {"notes": ["By their coarse meshes of k-points, the list's energies can be several meV off.", "The pairs that N bridges at over 140° are Mn–N–Mn at 3.96 Å (180°), all parallel; and Mo–N–Mo at 4.21 Å (180°), all parallel. The opposed moments on Mo are too small to count in the order's name, and over 0.5 μB they would make it ferrimagnetic.", "This is the lowest state found from nine collinear starts. The list's distances and energies, per Mn, are from rougher runs with fewer k-points, on the structure relaxed from parallel spins. With the two compared states relaxed and with the full k-points, the best other state lies 18.3 meV per Mn higher. The list leaves out further states, from +121 up."]}}